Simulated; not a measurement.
{"formula": "Cs2LiNpI6", "space_group": "R-3m", "property": "magnetic ground state among collinear orders", "method": {"name": "r²SCAN+U (U = 1 eV on Np)", "program": "dft", "known_error": "Our tests don't give its error for the magnetic order of a compound of Np or Pu, and it can choose the wrong order, or give one to a crystal that really has none."}, "notes": ["The moments are spins alone, and a site's is that within a sphere whose radius is about 0.4 of its atom's shortest bond.", "The values with spin–orbit coupling rest on a further run, with no atom moved and the spins started along c. All the others leave it out. A small change in an actinide's spin doesn't show that the coupling matters little.", "The moments on neptunium are the spins alone, without the orbital moment, which opposes the spin and is usually as large or larger. The real moments on neptunium, and their order, may be quite different, or they may vanish."], "caution": "Some of these results are doubtful; see the notes after them.", "structure": {"cell": {"a": 8.533, "c": 43.153}, "sites": [["Cs", "6c", 0, 0, 0.1243], ["Cs", "6c", 0, 0, 0.2927], ["Li", "3a", 0, 0, 0], ["Li", "3b", 0, 0, 0.5], ["Np", "6c", 0, 0, 0.4154], ["I", "18h", 0.1629, 0.8371, 0.0402], ["I", "18h", 0.1672, 0.8328, 0.4592]], "relaxed_in": "r²SCAN+U (U = 1 eV on Np)", "starting_structure": "a calculated one from the Alexandria database"}, "values": {"magnetic_order": "ferromagnetic", "kind_of_order_is_decided_in_this_method": false, "net_moment_μB_per_formula_unit": 4.0, "magnetisation_T": 0.1, "site_moments_μB": {"Np": 3.85}, "with_spin_orbit": {"sizes_of_spin_moments_μB": {"Np": 3.72}, "net_spin_moment_μB_per_formula_unit": 3.89}, "without_it_on_the_same_k_points": {"sizes_of_spin_moments_μB": {"Np": 3.85}, "net_spin_moment_μB_per_formula_unit": 4.0}, "list_of_orders": [{"order": "spins opposed in none of the Np–Np pairs at 7.30 Å, 2/3 at 8.53 Å and 1/3 at 8.63 Å", "energy_meV_per_magnetic_atom": -0.1}, {"order": "spins opposed in none of the Np–Np pairs at 7.30 Å, 2/3 at 8.53 Å and 2/3 at 8.63 Å", "energy_meV_per_magnetic_atom": 0.0}, {"order": "spins opposed in all of the Np–Np pairs at 7.30 Å, 2/3 at 8.53 Å and 2/3 at 8.63 Å", "energy_meV_per_magnetic_atom": 0.0}, {"order": "parallel spins", "energy_meV_per_magnetic_atom": 0}]}, "ground_state": {"method": "r²SCAN+U", "program": "dft", "energy_above_hull_meV_per_atom": 7}, "notes_on_the_results": {"notes": ["By their coarse meshes of k-points, the list's energies can be several meV off.", "The competing phase LiI in space group P6_3mc has its ions in tetrahedra, and isn't the usual form, which is rock salt.", "The magnetic order is undecided, since the lowest states are too close to rank with confidence. One of them has opposed spins and no net moment, and the values are for another. The spins lie 7.3 Å or more apart and hardly couple, so they would be paramagnetic at all but the lowest temperatures.", "No state is clearly lower than this one, of those found from eight collinear starts. The list's distances and energies, per Np, are from rougher runs with fewer k-points, on the structure relaxed from parallel spins. With the full k-points, and relaxed only where that promised a gain, the best other state lies 0.1 meV per Np lower. That is so slight that parallel spins are shown by convention. In the rougher runs, an opposed order at +0.2 meV per Np has a gap in r²SCAN+U that is 0.10 eV wider than parallel spins'. The list leaves out further states, from 0.0 up.", "The electrons with a U may settle in several states, and this is the lowest that a search found in this cell."]}}